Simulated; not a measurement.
{"material": "amorphous In₆₇Ga₁₇Al₁₆ oxide", "nominal_atomic_percent": {"Al": 6.4, "Ga": 6.8, "In": 26.8, "O": 60.0}, "how_its_cells_were_made": "The learned potential PET-MAD-S 1.6 cooled 6 melts of about 100 atoms (starting temperature 3100 to 3700 K) at 67 to 82 K/ps, with its pressure corrected to DFT's, to 45% of their starting temperature, and then to 300 K in a few ps. VASP, in r²SCAN+rVV10 without spin, then relaxed each glass's atoms and volume at 0 K. Springs kept the hot anions from pairing. So fast a quench leaves more disorder than a real glass has, and the composition may really crystallise or unmix.", "cell": "Number 4 of 6. One cell's values scatter about the glass's.", "atoms_in_the_cell": {"Al": 7, "Ga": 7, "In": 26, "O": 60}, "structure": {"method": "A learned potential's quench, last relaxed in r²SCAN+rVV10 by our DFT code.", "cubic_cell_side_angstrom": 10.885, "positions_angstrom": {"Al": [[2.56, 5.94, 7.14], [0.18, 1.67, 1.77], [10.83, 0.65, 4.46], [4.89, 8.44, 3.64], [1.15, 0.53, 9.79], [2.48, 10.48, 3.13], [7.58, 1.14, 9.67]], "Ga": [[1.25, 6.02, 0.2], [3.59, 4.48, 1.04], [9.56, 5.46, 9.02], [2.58, 9.04, 0.23], [5.25, 6.86, 1.42], [10.88, 4.86, 2.73], [8.13, 4.6, 6.38]], "In": [[8.01, 9.41, 4.77], [7.92, 1.61, 4.02], [8.43, 7.03, 0.82], [10.24, 6.89, 5.75], [9.66, 10.36, 7.36], [5.82, 2.53, 1.18], [4.49, 0.45, 9.51], [2.98, 3.42, 9.23], [0.65, 8.13, 8.78], [0.51, 3.9, 5.63], [5.62, 2.78, 6.43], [6.21, 4.79, 9.5], [6.56, 10.12, 1.24], [2.92, 6.04, 3.87], [10.37, 2.47, 8.2], [2.93, 2.47, 3.63], [8.88, 3.65, 0.57], [4.09, 7.38, 9.13], [5.65, 6.76, 5.92], [2.03, 8.92, 5.83], [9.64, 10.04, 0.06], [4.82, 10.78, 5.26], [0.32, 8.26, 2.92], [7.23, 8.83, 8.69], [7.73, 5.02, 3.44], [2.45, 1.51, 6.86]], "O": [[5.92, 8.92, 4.98], [4.71, 3.73, 10.61], [5.34, 6.44, 10.51], [4.03, 9.36, 10.03], [9.49, 8.07, 4.21], [0.61, 0.62, 8.09], [9.55, 3.38, 6.56], [3.25, 10.51, 6.64], [7.32, 3.47, 4.93], [10.78, 6.52, 9.89], [3.4, 9.14, 4.19], [0.85, 6.33, 1.97], [2.01, 9.3, 1.9], [10.74, 3.36, 1.63], [2.51, 7.7, 7.61], [1.49, 3.19, 7.69], [4.36, 2.09, 8.1], [10.05, 3.82, 9.69], [1.01, 10.14, 4.22], [7.21, 2.82, 10.25], [8.08, 0.48, 0.35], [8.86, 1.1, 8.51], [5.77, 7.5, 7.88], [0.14, 8.72, 6.81], [8.07, 9.11, 6.82], [2.04, 4.36, 0.07], [7.38, 8.64, 10.81], [10.01, 5.05, 4.39], [5.21, 0.69, 0.62], [1.35, 7.31, 4.53], [6.46, 1.04, 5.64], [5.17, 8.67, 1.93], [9.53, 9.1, 9.11], [3.76, 2.58, 5.53], [10.85, 0.95, 0.16], [1.7, 1.17, 2.46], [2.31, 7.35, 10.4], [4.3, 3.42, 2.36], [2.62, 1.39, 9.95], [4.94, 6.73, 3.86], [7.29, 10.63, 3.18], [1.16, 9.7, 10.08], [6.57, 4.32, 7.49], [9.37, 0.25, 5.38], [3.46, 5.33, 8.52], [9.92, 1.22, 3.06], [1.01, 1.86, 5.22], [9.2, 5.35, 1.86], [0.9, 5.66, 6.7], [3.92, 0.59, 3.51], [9.08, 6.0, 7.37], [9.83, 8.52, 1.39], [7.49, 6.05, 5.28], [8.07, 5.57, 10.16], [3.72, 5.79, 5.86], [1.71, 4.28, 3.77], [6.45, 10.85, 8.97], [6.86, 6.3, 2.03], [3.57, 6.14, 1.78], [7.54, 3.06, 2.24]]}}, "density": {"method": "The volume that VASP's r²SCAN+rVV10 gave after the learned potential's quench.", "known_error": "It was 4% from the measured density (root mean square) in 45 oxide glasses and dense films.", "g_per_cm3": 5.95}, "thermal_conductivity": {"method": "Calculated by the harmonic theory of Allen and Feldman, in r²SCAN+rVV10 without spin, by our plane-wave PAW DFT code. That relaxed the cell's atoms again at its volume, to 0.003 eV/Å, and found its force constants by perturbation theory, at 500 eV and Γ. They were interpolated to 4×4×4 wavevectors, with the long-ranged forces of the Born charges. A mode's diffusivity sums its couplings to the others by the heat flux, and we gave that sum's delta function a Gaussian's standard deviation of 1.1 meV, which is four spacings of the lower half of the modes. The modes have Bose–Einstein statistics, and the structure is frozen at every temperature. Anharmonicity, the long free paths of sound waves, any electrons' heat and a film's interfaces are left out.", "known_error": "It usually reads low, and it failed its check on films. For about 55 bulk oxide glasses at room temperature, it gave a median 0.8 of the measured value, and 0.65 to 1.1 for eight in ten. About a quarter of those were measured as diffusivities, which we multiplied by our own heat capacities. For 19 oxide and nitride films the median was 0.8 too, but that range was 0.5 to 1.6, and it predicted the changes between one laboratory's films no better than assuming none. In–Zn and In–Ga–Zn oxides read 0.45 to 0.75, and no oxide of Hf or Zr could be checked. Other temperatures are nearly unchecked, and the cold values can be much lower still, as Si₃N₄'s was at 100 K.", "at_300_k_w_per_m_k": 0.713, "along_x_y_and_z_at_300_k_w_per_m_k": [0.68, 0.708, 0.75], "by_temperature_w_per_m_k": {"100 K": 0.398, "150 K": 0.523, "200 K": 0.61, "250 K": 0.67, "300 K": 0.713, "400 K": 0.764, "500 K": 0.793, "600 K": 0.81}}, "dielectric_response": {"method": "Perturbation theory in r²SCAN+rVV10 by our DFT code, on a shifted 2×2×2 mesh, with the ions' part from the harmonic modes at Γ. One soft mode can dominate that part in a cell.", "known_error": "These weren't themselves checked against measurements. In 356 oxide cells both constants were a median 2% above those of a method in VASP, whose static constant erred by about 25% against measured oxides. That one was 1.6 to 1.8 times too high for five of nine films with much La or Zr, and only 0.4 to 0.6 of the four highest measured constants, those of Nb₂O₅, SrTa₂O₆, LaLuO₃ and a bismuth borate.", "electronic_dielectric_constant": 3.96, "static_dielectric_constant": 13.3, "mean_born_charges_e": {"Al": 2.65, "Ga": 2.88, "In": 3.23, "O": -2.04}}, "run_times": ["r²SCAN+rVV10 relaxation, perturbation theory with a field and Allen–Feldman sums in our DFT code (100 atoms): 573 s on 16 vCPUs (AMD EPYC)."]}